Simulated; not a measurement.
{"formula": "K5CoO2S", "space_group": "P4/mmm", "property": "orbital make-up of the electronic states", "method": {"name": "r²SCAN+rVV10, with Löwdin's projections of the states", "program": "our DFT code", "known_error": "In our tests on 61 crystals, our DFT code and VASP agreed within 0.05 eV on a centre and 1 point on a share nine times in ten, but another choice of orbitals often changes a share by 10 to 60% of itself, and typically moves a centre by 0.1 eV, or by 0.3 for an early metal's d and 0.7 for a metal's p."}, "notes": ["Our DFT code projects the states on free atoms' orbitals, made orthogonal by Löwdin's method, and our own script averages over energy, so counts and shares are approximate.", "A shell's centre is the mean energy of the middle 80% of its filled states, over all its element's atoms, and its marks are the means around their 10% and 90% points. Its count includes its share of the bonds, so a formally empty shell has one too.", "What a shell has below the lowest energy that is counted, as in the 2s bands of N, O and F, is left out, so its count can be short.", "Energies are from the valence-band top, and states are counted down to −12 eV, or −17 for K 3p. A shell may have gaps between its marks, so its centre is a mean and needn't be a level. Weight in a distant band can pull a mark far out, and the centre too.", "The shares of the highest filled and the lowest empty state are means over any states that are degenerate with them. Those within 0.3 eV can differ, since a flatter band nearby can outweigh that state.", "The remaining notes are on the crystal's structure and ground state.", "Without a U, the gap in r²SCAN+rVV10 of a compound with moments on an open d shell can be several times too narrow.", "r²SCAN+rVV10 can choose the wrong magnetic order, or give one to a crystal that really has none."], "caution": "Some of these results are doubtful; see the notes after them.", "structure": {"cell": {"a": 5.201, "c": 8.632}, "sites": [["K", "1a", 0, 0, 0], ["K", "4i", 0, 0.5, 0.2563], ["Co", "1b", 0, 0, 0.5], ["O", "2g", 0, 0, 0.299], ["S", "1c", 0.5, 0.5, 0]], "relaxed_in": "r²SCAN+rVV10", "starting_structure": "a calculated one, made by putting other elements into a structure from the Materials Project or the Crystallography Open Database and relaxing it with the learned potential PET-OMat"}, "values": {"filled_shells": {"K 3p": {"electrons_per_atom": 5.9, "centre_eV": -14.93, "lower_mark_eV": -15.5, "upper_mark_eV": -14.6}, "Co 3d": {"electrons_per_atom": 7.5, "centre_eV": -1.79, "lower_mark_eV": -5.1, "upper_mark_eV": -0.1}, "O 2p": {"electrons_per_atom": 5.2, "centre_eV": -3.67, "lower_mark_eV": -5.3, "upper_mark_eV": -2.1}, "S 3p": {"electrons_per_atom": 5.4, "centre_eV": -2.29, "lower_mark_eV": -2.5, "upper_mark_eV": -2.1}}, "shares_within_0.3_eV_of_the_valence_band_top_percent": {"Co 3d": 94, "the rest": 6}, "shares_within_0.3_eV_of_the_conduction_band_bottom_percent": {"O 2p": 7, "Co 3d": 3, "S 3p": 2, "the rest": 88}, "shares_of_the_highest_filled_state_percent": {"Co 3d": 96, "the rest": 4}, "shares_of_the_lowest_empty_state_percent": {"O 2p": 8, "the rest": 92}}, "ground_state": {"method": "r²SCAN+rVV10", "program": "our DFT code", "energy_above_hull_meV_per_atom": 1, "magnetic_order": "antiferromagnetic"}, "notes_on_the_results": {"notes": ["The highest energy at which K 3p holds most of the states is −14.47 eV, and the next band begins 2.45 eV above that.", "The rest of the states lies in shells that aren't named, such as most elements' outer s, or in no orbital, as between the atoms. At the conduction-band bottom it is so large that the named shells are a poor description. Most metals' empty p shells aren't projected on, so their neighbours' counts and shares take in part of that weight."]}, "run_times": {"this_property": ["Our DFT code, r²SCAN+rVV10 single point with density of states (18 atoms, 5×5×5 k-mesh, 8×8×8 k-mesh for the density of states, spin-polarised): 35 s on 16 vCPUs (AMD EPYC)."]}}